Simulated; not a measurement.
{"material": "amorphous Si₁₇Se₈₃", "family": "selector and phase-change alloys", "design": {"base": "Se", "second": "Si", "second_percent": 17, "third": null, "third_percent": 0, "fourth": null, "fourth_percent": 0}, "nominal_atomic_percent": {"Se": 83.0, "Si": 17.0}, "method": "One cell of this glass, which learned potentials quenched from the melt and DFT then relaxed. One cell's values scatter about the glass's. The melts were cooled under a load, which was chosen to bring six trial glasses near their measured densities. So fast a quench leaves more disorder than a real glass has, and the composition may really crystallise or unmix. VASP then calculated the cells in r²SCAN+rVV10 at one k-point, without spin. A cell counts as relaxed if no force is over 0.15 eV/Å. A learned potential proposes how the ions follow a strain or a field, and directions in which it slides are pinned. That can leave one cell's modulus a fifth too high. The moduli are Voigt's averages, an upper bound. Neighbours are counted within 0.4 Å of the sum of their covalent radii but not across four-membered rings, and their means are over the atoms. The mean bond length averages each kind of bond's median. The formation energy is from the elements' crystals and molecules, whose runs had their own cutoff and k-meshes, with no correction. The electrons' responses are plain r²SCAN's. The spectrum is of independent electrons on a finer mesh, with the empty bands raised by HSE06's shift. Tauc's line is fitted where α is 100,000 to 400,000 per cm. The index is at 1550 nm, from that spectrum alone. The index leaves out the defects' absorption, below the Tauc gap or under 0.25 eV in r²SCAN. A nearly gapless cell's index can be a fifth from the others'.", "check_against_measurements": {"summary": "Against measurements on chalcogenide films and glasses, this method's mean error, and its root-mean-square error in a change, were: density 3% low and 4% (32 cases, and 1 with no value); Young's modulus 14% low and 20% (32 cases); index 7% high and 11% (18 cases); dielectric constant κ 4% high and 24% (8 cases, and 2 with no value); Tauc gap 22% low and 29% (27 cases). Over amorphous materials of all sorts, they were 1% high and 2% for 50 bond lengths, and 1% high and 13% for 53 coordination numbers. Between like materials the Tauc gap did no better than predicting no change. There were too few cases to judge dielectric constant κ. No formation energy or thermal conductivity was compared.", "properties": {"density": {"bar": "met", "least_change_taken_as_resolved": "10%"}, "Young's modulus": {"bar": "missed, with an error in a change of 20%, against a bar of 13% and 44% for predicting no change", "least_change_taken_as_resolved": "22%"}, "refractive index": {"bar": "missed, with an error in a change of 11%, against a bar of 3.5% and 22% for predicting no change", "least_change_taken_as_resolved": "13%"}, "mean bond length": {"bar": "missed, with an error in a change of 2.7% among films, against a bar of 2% and 22% for predicting no change", "least_change_taken_as_resolved": "4%"}, "mean coordination number": {"bar": "missed, with an error in a change of 13% (15% among films), against a bar of 10% and 69% for predicting no change", "least_change_taken_as_resolved": "17%"}}, "failed": {"Tauc gap, between like materials": "an error in a change of 29%, against a bar of 9% and 24% for predicting no change"}}, "atoms_in_the_cell": {"Se": 83, "Si": 17}, "density_g_per_cm3": 3.725, "youngs_modulus_gpa": 11.829, "mean_coordination": 2.34, "mean_bond_length_angstrom": 2.319, "formation_energy_ev_per_atom": -0.165, "static_dielectric_constant": 6.529, "refractive_index": 2.296, "tauc_gap_ev": 1.589, "bulk_modulus_gpa": 9.848, "shear_modulus_gpa": 4.55, "electronic_dielectric_constant": 5.332, "hse06_gap_between_levels_at_gamma_ev": 2.054, "failures": [], "structure_from_the_learned_potential": {"cubic_cell_side_angstrom": 14.568, "positions_angstrom": {"Se": [[12.647, 9.943, 10.429], [5.152, 3.999, 11.157], [9.682, 11.993, 2.2], [6.821, 9.455, 0.034], [3.589, 1.898, 2.648], [8.784, 7.37, 1.226], [11.637, 6.984, 13.773], [9.867, 10.254, 13.093], [5.088, 13.261, 2.888], [7.739, 6.526, 12.138], [6.916, 11.996, 7.166], [7.866, 8.15, 9.191], [12.887, 0.917, 5.34], [3.75, 1.647, 8.977], [11.851, 1.136, 3.187], [8.449, 1.348, 8.66], [0.684, 14.187, 3.231], [1.772, 13.894, 6.925], [12.434, 4.879, 5.611], [5.914, 10.462, 12.694], [11.624, 11.498, 7.38], [9.244, 11.765, 9.995], [5.385, 9.601, 1.89], [10.157, 5.072, 8.267], [6.374, 1.592, 14.516], [7.099, 0.238, 10.308], [6.669, 4.048, 2.866], [13.682, 10.662, 13.786], [9.159, 4.016, 0.062], [0.624, 0.078, 10.411], [2.76, 10.684, 14.272], [13.381, 11.758, 11.738], [10.101, 8.031, 9.855], [6.831, 12.609, 12.909], [5.988, 5.078, 6.381], [1.767, 6.473, 14.532], [13.011, 2.659, 8.639], [9.025, 2.901, 5.429], [6.228, 11.219, 3.344], [5.634, 5.523, 0.145], [13.672, 6.252, 8.984], [13.847, 0.775, 0.066], [11.475, 9.452, 4.182], [3.107, 5.244, 3.629], [2.323, 4.111, 0.062], [11.956, 2.26, 14.387], [10.04, 14.047, 13.03], [1.491, 7.923, 6.454], [1.892, 8.456, 2.77], [1.824, 13.7, 1.211], [13.608, 11.489, 6.06], [1.812, 11.315, 1.71], [9.27, 10.199, 3.868], [8.386, 9.267, 7.117], [1.37, 4.22, 11.222], [6.629, 8.694, 5.688], [7.939, 0.289, 1.212], [14.553, 3.354, 2.949], [11.052, 0.444, 6.706], [1.29, 10.717, 8.981], [4.968, 2.98, 5.974], [4.502, 9.203, 8.572], [11.132, 0.284, 11.095], [1.001, 9.395, 13.31], [13.334, 5.5, 13.324], [12.288, 9.742, 2.005], [12.434, 3.47, 12.475], [3.985, 12.866, 9.896], [0.558, 3.097, 7.635], [0.583, 9.076, 4.596], [9.083, 6.327, 4.768], [3.492, 10.936, 5.673], [2.906, 5.74, 8.473], [13.482, 13.508, 9.135], [5.764, 14.078, 6.798], [10.287, 12.908, 6.073], [3.869, 7.176, 11.819], [11.979, 12.096, 2.261], [7.905, 2.65, 13.16], [10.914, 6.392, 1.437], [0.361, 6.898, 1.742], [10.019, 2.15, 10.213], [6.859, 0.176, 3.254]], "Si": [[13.943, 1.242, 2.278], [0.314, 12.356, 7.733], [12.373, 4.727, 7.896], [7.853, 5.857, 14.331], [2.442, 14.361, 9.067], [10.425, 10.042, 10.892], [10.21, 4.767, 5.996], [5.376, 10.331, 6.763], [0.899, 4.822, 9.068], [4.636, 3.559, 3.793], [5.601, 5.823, 12.458], [7.609, 4.591, 4.844], [2.157, 3.661, 2.291], [2.613, 9.707, 7.392], [8.97, 12.182, 12.222], [5.278, 14.495, 8.992], [3.322, 5.258, 10.673]]}}, "structure_relaxed_by_dft": {"cubic_cell_side_angstrom": 14.635, "positions_angstrom": {"Se": [[12.674, 10.024, 10.438], [5.133, 3.992, 11.238], [9.792, 12.029, 2.259], [6.793, 9.499, 0.151], [3.615, 2.002, 2.484], [8.859, 7.438, 1.187], [11.743, 7.007, 13.865], [9.94, 10.313, 13.16], [5.123, 13.373, 2.858], [7.737, 6.578, 12.205], [7.001, 12.042, 7.183], [7.926, 8.158, 9.202], [13.013, 0.839, 5.358], [3.758, 1.63, 8.913], [11.979, 1.29, 3.234], [8.494, 1.307, 8.712], [0.761, 14.393, 3.255], [1.729, 13.919, 6.904], [12.446, 4.737, 5.671], [5.917, 10.453, 12.842], [11.597, 11.64, 7.435], [9.226, 11.775, 10.051], [5.339, 9.743, 1.997], [10.195, 5.059, 8.348], [6.506, 1.562, 14.58], [7.107, 0.209, 10.337], [6.755, 4.069, 2.853], [13.77, 10.659, 13.815], [9.236, 4.059, 0.024], [0.652, 0.005, 10.419], [2.801, 10.771, 14.489], [13.444, 11.796, 11.793], [10.14, 8.044, 9.921], [6.834, 12.617, 12.982], [5.919, 5.065, 6.357], [1.716, 6.629, 14.593], [13.075, 2.65, 8.761], [8.985, 2.878, 5.525], [6.27, 11.341, 3.398], [5.673, 5.507, 0.15], [13.727, 6.267, 8.973], [13.911, 0.751, 0.056], [11.498, 9.431, 4.25], [3.189, 5.37, 3.498], [2.335, 4.278, 14.604], [11.971, 2.163, 14.423], [9.98, 14.125, 13.052], [1.554, 7.957, 6.504], [1.862, 8.578, 2.825], [1.838, 13.788, 1.24], [13.591, 11.463, 6.132], [1.717, 11.404, 1.805], [9.338, 10.255, 3.908], [8.48, 9.285, 7.129], [1.344, 4.247, 11.265], [6.69, 8.718, 5.735], [8.061, 0.295, 1.266], [0.021, 3.477, 2.826], [11.141, 0.497, 6.681], [1.323, 10.782, 9.002], [4.883, 2.982, 5.859], [4.556, 9.246, 8.634], [11.148, 0.197, 11.127], [1.087, 9.486, 13.404], [13.398, 5.462, 13.443], [12.41, 9.764, 2.109], [12.464, 3.464, 12.563], [3.999, 12.922, 9.873], [0.541, 3.066, 7.722], [0.577, 9.144, 4.703], [9.108, 6.305, 4.838], [3.571, 10.962, 5.706], [2.909, 5.766, 8.526], [13.54, 13.584, 9.14], [5.839, 14.112, 6.806], [10.318, 13.029, 6.062], [3.86, 7.172, 11.907], [12.086, 12.12, 2.325], [7.997, 2.658, 13.198], [10.944, 6.399, 1.428], [0.343, 7.016, 1.794], [10.054, 2.095, 10.291], [6.851, 0.254, 3.252]], "Si": [[14.05, 1.328, 2.252], [0.28, 12.383, 7.754], [12.41, 4.693, 7.964], [7.898, 5.888, 14.398], [2.447, 14.402, 9.028], [10.447, 10.072, 10.942], [10.215, 4.731, 6.074], [5.458, 10.355, 6.822], [0.894, 4.839, 9.103], [4.663, 3.635, 3.683], [5.616, 5.82, 12.532], [7.607, 4.582, 4.887], [2.198, 3.784, 2.187], [2.672, 9.757, 7.434], [8.974, 12.202, 12.28], [5.305, 14.552, 8.988], [3.317, 5.27, 10.735]]}}, "run_times": ["melt and quench on a learned NEP in LAMMPS, and an anneal on PET-MAD-S 1.6, 6 runs (100 atoms): 799 to 1,347 s each on 4 vCPUs (AMD EPYC).", "r²SCAN+rVV10 relaxation in VASP, 6 runs (100 atoms): 389 to 868 s each on 16 vCPUs (AMD EPYC, Intel Xeon).", "r²SCAN response to a field in VASP, 4 runs (100 atoms): 1,480 to 4,126 s each on 16 vCPUs (AMD EPYC, Intel Xeon).", "r²SCAN+rVV10 force constants in VASP, 4 runs (100 atoms): 503 to 1,401 s each on 16 vCPUs (AMD EPYC).", "r²SCAN+rVV10 elastic constants in VASP, 6 runs (100 atoms): 699 to 1,281 s each on 16 vCPUs (AMD EPYC, Intel Xeon).", "HSE06 levels in VASP, 4 runs (100 atoms): 214 to 340 s each on 16 vCPUs (AMD EPYC).", "r²SCAN optical spectrum in VASP, 4 runs (100 atoms): 372 to 684 s each on 16 vCPUs (AMD EPYC, Intel Xeon)."]}